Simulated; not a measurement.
{"formula": "Cd2ICl3", "space_group": "C2/m", "property": "Bader charges", "method": {"name": "r²SCAN+rVV10, with Bader's analysis of the density", "program": "our DFT code", "known_error": "In our tests on over 100 crystals, our DFT code's and VASP's mean charges of an element differed by 0.01 e in the median, and by about 0.3 e at most, in perchlorates, where our DFT code's match a calculation with all the electrons."}, "notes": ["A Bader charge is not an oxidation state: in a salt it's usually smaller, and in an alloy it also counts how the atoms share the space.", "Our own script averages the atoms' charges, and gives any maximum of the density on a bond between two like atoms of a non-metal or metalloid to those atoms.", "The values leave out spin–orbit coupling.", "The remaining notes are on the crystal's structure and ground state.", "The gap of a halide in r²SCAN+rVV10 is typically 25 to 35% too narrow, by our tests."], "structure": {"cell": {"a": 14.343, "b": 3.975, "c": 13.461, "beta": 118.24}, "sites": [["Cd", "4i", 0.249, 0, 0.376], ["Cd", "4i", 0.2505, 0, 0.875], ["I", "4i", 0.3961, 0, 0.7828], ["Cl", "4i", 0.1399, 0, 0.9816], ["Cl", "4i", 0.1391, 0, 0.492], ["Cl", "4i", 0.3606, 0, 0.2649]], "relaxed_in": "r²SCAN+rVV10", "starting_structure": "a calculated one from the Alexandria database"}, "values": {"mean_charges_e": {"Cd": 1.13, "I": -0.39, "Cl": -0.62}, "mean_basin_volumes_Å3": {"Cd": 16.6, "I": 42.1, "Cl": 30.7}}, "ground_state": {"method": "r²SCAN+rVV10", "program": "our DFT code", "energy_above_hull_meV_per_atom": 17, "magnetic_order": "none"}, "run_times": {"this_property": ["Our DFT code, r²SCAN+rVV10 single point with Bader charges (12 atoms, 135 k-points): 7 s on 16 vCPUs (AMD EPYC)."]}}